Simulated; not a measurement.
{"title": "Co-reactant's ligand exchange, on hydroxylated monoclinic HfO₂(-111), with 2.3 terminal OH and 2.3 bridging OH per nm²: first ZrCp(NMe₂)₃ binds at O–H and loses NMe₂ as HNMe₂; and in this step H₂O replaces the grafted group's NMe₂ with OH, releasing HNMe₂", "sort": "co-reactant's ligand exchange", "process": "Steps of this sort occur in a co-reactant's half-cycle of atomic layer deposition. These molecules and this surface are one of many combinations that were calculated for comparison, and need not be a working process.", "equation": "O–Zr(C₅H₅)(NMe₂)₂* + H₂O → O–Zr(C₅H₅)(NMe₂)(OH)* + HNMe₂", "notation": "A star marks what is bound to the surface. The atoms before a grafted atom count the surface's hydrogens that its ligands have taken, and it may be bonded to more. Cp is cyclopentadienyl and NMe₂ is dimethylamido.", "surface": "hydroxylated monoclinic HfO₂(-111), with 2.3 terminal OH and 2.3 bridging OH per nm², carrying the product of O–H* + ZrCp(NMe₂)₃ → O–Zr(C₅H₅)(NMe₂)₂* + HNMe₂. Its Zr atom is bonded to two O of the face's own", "molecules": ["ZrCp(NMe₂)₃, (cyclopentadienyl)tris(dimethylamido)zirconium", "H₂O, water", "HNMe₂, dimethylamine"], "series": [{"series": "on several surfaces: first ZrCp(NMe₂)₃ binds at X–H and loses NMe₂ as HNMe₂; and in this step H₂O replaces the grafted group's NMe₂ with OH, releasing HNMe₂", "what_changes": "the surface", "here": "hydroxylated monoclinic HfO₂(-111), with 2.3 terminal OH and 2.3 bridging OH per nm²"}, {"series": "on hydroxylated monoclinic HfO₂(-111), with 2.3 terminal OH and 2.3 bridging OH per nm²: first M(C₅H₅)(NMe₂)₃ binds at O–H and loses NMe₂ as HNMe₂; and in this step H₂O replaces the grafted group's NMe₂ with OH, releasing HNMe₂", "what_changes": "the central atom M", "here": "Zr"}, {"series": "on hydroxylated monoclinic HfO₂(-111), with 2.3 terminal OH and 2.3 bridging OH per nm²: first a precursor of Zr binds at O–H and loses NMe₂ as HNMe₂; and in this step H₂O replaces the grafted group's NMe₂ with OH, releasing HNMe₂", "what_changes": "the rest of the precursor", "here": "ZrCp(NMe₂)₃"}], "method": {"slab": "The slab was cut from the bulk crystal, with 3 trilayers, of which the lowest is held. Water was split on it, at places that were sought with the learned potential PET-MAD and ranked in r²SCAN+rVV10. Its back has the same ending, which is held too. The cell has r²SCAN+rVV10's own lattice constants. A terminal OH can lean over to bridge two Hf at almost no change of energy, so an adsorbate can move it. On the like face of ZrO₂ every OH is bridging. For this record DFT relaxed all but the 45 held atoms of the slab's 154 (Hf₃₆ZrC₉H₂₈N₂O₇₈), in a periodic cell of 11.87 by 12.09 Å at 114° (1.31 nm²) that is 27.5 Å high.", "dft": "Plane-wave PAW DFT in our DFT code, with a cutoff of 540 eV (around which the plane waves fade out), the Γ point alone, Gaussian smearing of 0.01 eV and a dipole correction. Each gas is one molecule in a box, at the same cutoff. Structures were converged on r²SCAN+rVV10's own forces, to 0.03 eV/Å unless a doubt says otherwise, by our optimiser, in which a learned potential only chooses the next point. Each energy is then a single point with a search for lower electronic states, magnetic ones included. The values in HSE06-D3(BJ), rev-vdW-DF2, RPBE and ωB97M-V are such single points on r²SCAN+rVV10's structures, and not those methods' own minima or saddles. RPBE has no dispersion term, so can put a state that dispersion binds, as it does a large adsorbed molecule, far too high.", "search": "Paths were searched with the potential PET-MAD (PET-MAD-S 1.6, learned from r²SCAN without spin), with D3(BJ) added. From 6 choices of reacting atoms it relaxed 198 poses with the bonds half made, tried to climb from 32 of them to saddles, and drove the bonds from 20 other starts, and found 18 paths, repeats included. The choices were of these sorts: at the grafted Zr, with the molecule's hydrogen going straight to the NMe₂; at the grafted Zr, with the molecule's proton passed on by an OH bonded to one Hf; at the grafted Zr, with the molecule's proton passed on by an OH bonded to two Hf. A second learned potential made 152 further searches for saddles and relaxed 200 poses of the adsorbed gas. 8 of the lowest paths were then tried in DFT. The record gives one that runs downhill from the gas if there is one, and otherwise the lowest, preferring those without side reactions. Each saddle has a negative curvature in DFT, and was followed down on both sides. A lower path, or another reaction altogether, may exist. Any barrier between the gas and the path's start wasn't searched for in DFT.", "zero_point_terms": "They are harmonic, from the vibrations of 14 atoms at and around the reacting bonds, with all the others held. Each is for r²SCAN+rVV10's own states, and needn't suit a method whose value is between others.", "warnings": "The optimiser's points go through the program's interface for dynamics, which can warn of a trajectory's energy whenever the search jumps to an unrelated structure. A real change of electronic state at a given structure shows against its single point, and is then listed as a doubt."}, "known_errors": ["This sort of step missed our check against measurements. Against 4 measured apparent activation energies, of silanes with silica's OH and of water with Al–CH₃, with zero-point terms added, r²SCAN+rVV10 was off by 0.27 eV on average (31% of their mean size), and too low in 2. On the same structures the error was 0.26 eV (30%) in HSE06-D3(BJ), 0.28 eV (33%) in rev-vdW-DF2, 0.48 eV (56%) in RPBE. Of 5 differences over 0.3 eV between those cases, r²SCAN+rVV10 had the right sign in 3, and was off by 0.45 eV (55%) on average. One reference was measured in supercritical CO₂, and one is our slope through two measured rates. No barrier of a metal precursor, or on a nitride, was checked. As a rough test of energies, one molecule's ligand exchanges in r²SCAN+rVV10 released this share of a whole cycle's measured heat, which includes the film's condensation: 72% for Al₂O₃.", "In 97 random steps of this kind, searched with one potential, a second search with twice the tries found a path more than 0.1 eV lower, or one with no barrier, in 16, where barriers averaged 0.9 eV. Three slower ones hadn't ended, and neither search can find a mechanism that wasn't among its routes.", "On our structures, mostly of non-metals, VASP's single points repeated 133 of r²SCAN+rVV10's barriers to 0.008 eV on average (1% of their mean size), and 159 reaction energies to 0.012 eV (1%). A finer k-mesh moved such values by under 0.01 eV on average (under 1%), and by 0.17 eV at most.", "Energies are electronic ones, extrapolated to no smearing, with no zero-point, thermal or entropy terms and no spin–orbit coupling. They hold for this slab and coverage, and the slab's size wasn't varied for this case."], "doubts": ["Some of these results are doubtful; see the notes after them."], "reacting_bonds": {"site_and_mechanism": "at the grafted Zr, with the molecule's hydrogen going straight to the NMe₂", "bonds_to_form": ["H156–N147", "Zr126–O155"], "bonds_to_break": ["O155–H156"], "bonds_free_to_break_or_stay": ["Hf107–N147", "Zr126–N147"]}, "outcome": "One saddle was found on the path.", "values": [{"quantity": "barrier"}, {"quantity": "saddle's energy from the gas"}, {"quantity": "reverse barrier"}, {"quantity": "adsorption energy", "definition": "The energy of the adsorbed complex less that of the reactants apart. It's negative where the gas binds, before it reacts. Only places near the reacting sites were searched.", "eV": {"r²SCAN+rVV10": -1.35, "HSE06-D3(BJ)": -1.25, "rev-vdW-DF2": -1.17, "RPBE": -0.6, "ωB97M-V": -1.34}, "agreement": "The slab's 4 methods with dispersion agree on the sign, and span 0.18 eV, or 13% of r²SCAN+rVV10's value. RPBE, without dispersion, has the same sign as r²SCAN+rVV10.", "zero_point_term_to_add_eV": {"r²SCAN+rVV10": 0.13}}, {"quantity": "reaction energy", "definition": "The energy of the products apart less that of the reactants apart. It's negative where the step releases energy. The surface after was relaxed from this path's end, and may not be in its lowest form.", "eV": {"r²SCAN+rVV10": -1.05, "HSE06-D3(BJ)": -0.99, "rev-vdW-DF2": -1.03, "RPBE": -1.74, "ωB97M-V": -1.0}, "agreement": "The slab's 4 methods with dispersion agree on the sign, and span 0.06 eV, or 6% of r²SCAN+rVV10's value. RPBE, without dispersion, has the same sign as r²SCAN+rVV10.", "zero_point_term_to_add_eV": {"r²SCAN+rVV10": 0.05}}, {"quantity": "reaction energy before anything leaves", "definition": "The energy of the path's end less that of the reactants apart.", "eV": {"r²SCAN+rVV10": -0.08, "HSE06-D3(BJ)": 0.06, "rev-vdW-DF2": 0.02, "RPBE": 0.43, "ωB97M-V": 0.0}, "agreement": "The slab's 4 methods with dispersion disagree on the sign, and span 0.14 eV. RPBE, without dispersion, has the opposite sign to r²SCAN+rVV10.", "zero_point_term_to_add_eV": {"r²SCAN+rVV10": 0.15}}, {"quantity": "desorption energy of what leaves", "definition": "The energy of the products apart less that of the path's end. It includes the surface's relaxation afterwards, and no barrier to it was searched for.", "eV": {"r²SCAN+rVV10": -0.98, "HSE06-D3(BJ)": -1.05, "rev-vdW-DF2": -1.05, "RPBE": -2.16, "ωB97M-V": -1.0}, "agreement": "The slab's 4 methods with dispersion agree on the sign, and span 0.07 eV, or 7% of r²SCAN+rVV10's value. RPBE, without dispersion, has the same sign as r²SCAN+rVV10.", "zero_point_term_to_add_eV": {"r²SCAN+rVV10": -0.1}}], "notes": ["A separate search over sites and conformers found no product of this equation alone that lies more than 0.05 eV below this path's."], "states": {"about": "All of these are r²SCAN+rVV10's, unless a key names another method. An atom's number is its place in the cell, and a bonded neighbour is any atom within about 1.3 times the sum of the covalent radii, which at a saddle can be a mere contact. Energies count from the surface before the step, with any arriving gas far away. An imaginary wavenumber is from DFT's curvature along a direction that the optimiser's model gave, so its size is a lower limit. Stiff vibrations are the harmonic ones above 1300 cm⁻¹, of the atoms around the reacting bonds alone. A slab's gap and edges are those of the whole thin slab at its k-points, surface states and underside included, so they aren't the material's own. Where a molecule has no bound empty level, its LUMO is a state of its box. The dipole is the whole cell's, and is positive where its positive end is on top.", "in_order": [{"state": "the surface before the step", "is": "a minimum", "lengths_Å": {"Hf107–N147": 2.44, "Zr126–N147": 2.27}, "bonded_neighbours_Å": {"Hf107": "O96 2.05, O83 2.12, O85 2.15, O116 2.16, O114 2.18, O109 2.22, N147 2.44", "Zr126": "O121 1.95, O109 2.23, N138 2.24, N147 2.27, C129 2.59, C128 2.59, C130 2.60, C131 2.61, C127 2.62, C137 2.73", "N147": "C148 1.48, C146 1.48, Zr126 2.27, Hf107 2.44"}, "bader_charges_e": {"Hf107": 2.72, "Zr126": 2.38, "N147": -1.26}, "gap_eV": {"r²SCAN+rVV10": 4.09, "HSE06-D3(BJ)": 5.06}, "band_edges_from_the_vacuum_eV": {"r²SCAN+rVV10": {"highest_filled": -5.76, "lowest_empty": -1.67}, "HSE06-D3(BJ)": {"highest_filled": -6.33, "lowest_empty": -1.27}}, "dipole_e_Å": 0.4}, {"state": "the arriving gas", "is": "a molecule of H₂O", "lengths_Å": {"O155–H156": 0.96}, "stiff_vibrations_per_cm": [1642, 3811, 3913], "bonded_neighbours_Å": {"O155": "H156 0.96, H157 0.96", "H156": "O155 0.96"}, "bader_charges_e": {"O155": -1.13, "H156": 0.57}, "homo_lumo_gap_eV": {"r²SCAN+rVV10": 7.22, "HSE06-D3(BJ)": 7.97}}, {"state": "the adsorbed complex", "is": "a minimum off the path, the lowest that was found with the gas whole, which may lie at another site", "energy_eV": -1.35, "lengths_Å": {"O155–H156": 1.01, "O155–Hf102": 2.32, "H156–O122": 1.65}, "bonded_neighbours_Å": {"Hf102": "O81 2.03, O114 2.08, O104 2.11, O96 2.15, O110 2.16, O90 2.25, O155 2.32", "O122": "H124 0.96, Hf98 2.09", "O155": "H157 0.97, H156 1.01, Hf102 2.32", "H156": "O155 1.01"}, "bader_charges_e": {"Hf102": 2.73, "O122": -1.27, "O155": -1.25, "H156": 0.65, "sum over the atoms from the gas": 0.0}, "gap_eV": {"r²SCAN+rVV10": 4.13, "HSE06-D3(BJ)": 5.07}, "dipole_e_Å": 0.47, "other_bonds_since_the_reactants": "Hf102–O155 formed"}, {"state": "the path's start", "is": "a minimum", "energy_eV": 0.02, "lengths_Å": {"H156–N147": 2.95, "Zr126–O155": 2.32, "O155–H156": 0.96, "Hf107–N147": 2.39, "Zr126–N147": 2.31}}, {"state": "the saddle", "is": "a saddle", "lengths_Å": {"H156–N147": 1.44, "Zr126–O155": 2.24, "O155–H156": 1.08, "Hf107–N147": 2.33, "Zr126–N147": 2.94}, "angles_deg": {"O155–H156–N147": 164, "Hf107–N147–H156": 102, "Zr126–N147–H156": 51, "H156–O155–Zr126": 80, "N147–Zr126–O155": 56}, "imaginary_wavenumber_per_cm": 287, "bonded_neighbours_Å": {"Hf107": "O96 2.03, O85 2.13, O83 2.15, O114 2.16, O116 2.22, O109 2.25, N147 2.33", "Zr126": "O121 1.99, O109 2.23, O155 2.24, N138 2.20, H156 2.31, C128 2.55, C129 2.55, C127 2.59, C130 2.61, C131 2.64", "N147": "C146 1.47, C148 1.47, Hf107 2.33", "O155": "H157 0.98, H156 1.08, Zr126 2.24", "H156": "O155 1.08, Zr126 2.31"}, "bader_charges_e": {"Hf107": 2.72, "Zr126": 2.44, "N147": -1.25, "O155": -1.27, "H156": 0.57}, "gap_eV": {"r²SCAN+rVV10": 3.36, "HSE06-D3(BJ)": 4.4}, "dipole_e_Å": 0.31}, {"state": "the path's end", "is": "a minimum", "energy_eV": -0.08, "lengths_Å": {"H156–N147": 1.02, "Zr126–O155": 2.01, "O155–H156": 1.8, "Hf107–N147": 2.58, "Zr126–N147": 3.85}, "bonded_neighbours_Å": {"Hf107": "O96 2.02, O83 2.08, O85 2.16, O114 2.17, O116 2.18, O109 2.25, N147 2.58", "Zr126": "O121 2.01, O155 2.01, O109 2.35, N138 2.22, C128 2.56, C129 2.57, C130 2.57, C131 2.59, C127 2.60", "N147": "H156 1.02, C148 1.47, C146 1.47, Hf107 2.58", "O155": "H157 0.97, Zr126 2.01", "H156": "N147 1.02"}, "bader_charges_e": {"Hf107": 2.72, "Zr126": 2.44, "N147": -1.1, "O155": -1.25, "H156": 0.44}, "gap_eV": {"r²SCAN+rVV10": 3.97, "HSE06-D3(BJ)": 4.88}, "dipole_e_Å": 0.32}, {"state": "the surface after the step", "is": "a minimum", "lengths_Å": {"Zr126–O155": 2.13}, "stiff_vibrations_per_cm": [3853], "bonded_neighbours_Å": {"Hf107": "O96 2.02, O83 2.09, O85 2.13, O155 2.16, O116 2.17, O114 2.23, O109 2.25", "Zr126": "O121 1.94, O155 2.13, O109 2.20, N138 2.21, C128 2.56, C129 2.57, C131 2.58, C127 2.58, C130 2.59, C137 2.76", "O155": "H157 0.96, Zr126 2.13, Hf107 2.16"}, "bader_charges_e": {"Hf107": 2.75, "Zr126": 2.43, "O155": -1.28}, "gap_eV": {"r²SCAN+rVV10": 4.18, "HSE06-D3(BJ)": 5.17}, "band_edges_from_the_vacuum_eV": {"r²SCAN+rVV10": {"highest_filled": -5.79, "lowest_empty": -1.61}, "HSE06-D3(BJ)": {"highest_filled": -6.39, "lowest_empty": -1.22}}, "dipole_e_Å": 0.43, "other_bonds_since_the_reactants": "Hf107–O155 formed"}, {"state": "the leaving gas", "is": "a molecule of C₂H₇N", "lengths_Å": {"H156–N147": 1.01}, "bonded_neighbours_Å": {"N147": "H156 1.01, C148 1.45, C146 1.45", "H156": "N147 1.01"}, "bader_charges_e": {"N147": -1.03, "H156": 0.34}, "homo_lumo_gap_eV": {"r²SCAN+rVV10": 5.15, "HSE06-D3(BJ)": 5.61}}]}, "structures": {"about": "Positions in Å of the reacting groups and the atoms that hold them, with the vacuum along +z. The slab is periodic in its plane, so two bonded atoms may be printed a cell apart. The minima and saddles are r²SCAN+rVV10's.", "the path's start": "O83 0.35 9.86 13.67; O85 -2.39 10.84 14.01; O96 0.66 12.45 14.82; Hf107 -0.65 10.93 15.21; O109 -1.46 8.92 15.65; O114 -1.68 12.83 15.41; O116 1.20 10.12 16.13; Zr126 -2.01 8.85 17.86; C146 -2.69 11.81 17.66; N147 -1.43 11.06 17.46; C148 -0.42 11.82 18.21; H149 -2.56 12.86 17.40; H150 -3.02 11.78 18.70; H151 -3.51 11.41 17.06; H152 -0.36 12.85 17.83; H153 -0.66 11.89 19.27; H154 0.58 11.40 18.11; O155 0.29 8.90 18.15; H156 0.55 9.42 18.91; H157 0.74 9.33 17.34", "the saddle": "O83 0.34 9.85 13.68; O85 -2.38 10.82 14.02; O96 0.66 12.45 14.83; Hf107 -0.64 10.95 15.24; O109 -1.48 8.91 15.74; O114 -1.70 12.83 15.39; O116 1.19 10.10 16.14; Zr126 -2.11 8.54 17.85; C146 -2.61 11.79 17.76; N147 -1.25 11.33 17.47; C148 -0.36 12.33 18.08; H149 -2.76 12.81 17.41; H150 -2.80 11.79 18.84; H151 -3.38 11.17 17.28; H152 -0.54 13.32 17.64; H153 -0.56 12.42 19.16; H154 0.69 12.09 17.94; O155 -0.07 9.32 18.38; H156 -0.57 10.25 18.15; H157 0.57 9.32 17.63", "the path's end": "O83 0.34 9.90 13.68; O85 -2.38 10.81 13.99; O96 0.66 12.46 14.82; Hf107 -0.61 10.94 15.21; O109 -1.52 8.94 15.73; O114 -1.72 12.79 15.37; O116 1.15 10.07 16.16; Zr126 -2.22 8.41 17.91; C146 -2.20 11.98 18.02; N147 -0.79 11.97 17.57; C148 -0.21 13.29 17.83; H149 -2.70 12.86 17.64; H150 -2.27 11.96 19.11; H151 -2.75 11.12 17.63; H152 -0.78 14.06 17.28; H153 -0.30 13.57 18.89; H154 0.84 13.30 17.54; O155 -0.61 9.52 18.37; H156 -0.33 11.29 18.17; H157 0.06 9.51 17.67"}, "notes_on_the_results": {"doubts": ["The path's start lies 1.38 eV above the adsorbed complex. No path up to it was converged, so a higher saddle may lie there. Or a much easier way may start from that complex.", "What leaves is still bonded at the path's end (Hf107–N147), yet its leaving costs little or nothing. The surface's rearrangement afterwards probably hides that cost, so the desorption energy and the largest rise may be far too low.", "In the adsorbed complex, from which the barrier counts, the gas is bonded to Hf102 and not to the reacting site. It binds there by 1.35 eV in r²SCAN+rVV10, so much of that value may be its release, and not the reaction's own barrier."]}, "run_times": ["search for the lowest product with the learned potential PET-MAD and D3(BJ), 2 runs (157 to 164 atoms): 561 to 845 s each on 16 vCPUs (AMD EPYC, Intel Xeon).", "first guesses at the step's saddles with the learned potential PET-MAD and D3(BJ), 2 runs (157 to 164 atoms): 671 to 966 s each on 16 vCPUs (AMD EPYC, Intel Xeon).", "relaxations with a learned potential, and not DFT, 3 runs (147 to 157 atoms): 27 to 80 s each on one shared H100.", "checks of the proposed structures with the learned potential PET-MAD and D3(BJ), 3 runs (157 to 164 atoms): 138 to 1,449 s each on 8 vCPUs (AMD EPYC, Intel Xeon).", "r²SCAN+rVV10 relaxation in our DFT code, with the learned potential PET-MAD choosing the steps, 15 runs (126 to 157 atoms): 44 to 474 s each on 16 vCPUs (AMD EPYC, Intel Xeon).", "r²SCAN+rVV10 single point in our DFT code, with a search for lower electronic states, 18 runs (126 to 157 atoms): 99 to 446 s each on 16 vCPUs (AMD EPYC, Intel Xeon).", "r²SCAN+rVV10 relaxation of a molecule in our DFT code, with the learned potential PET-MAD choosing the steps (38 atoms): 38 s on 16 vCPUs (AMD EPYC).", "r²SCAN+rVV10 single point of a molecule in our DFT code, with a search for lower electronic states (38 atoms): 39 s on 16 vCPUs (AMD EPYC).", "search for the step's paths with the learned potential PET-MAD and D3(BJ) (157 atoms): 16,282 s on 16 vCPUs (AMD EPYC).", "searches for saddles and their ends with a learned potential, and not DFT, 3 runs (157 atoms): 24 to 745 s each on one shared H100.", "turning groups about their bonds, with no energies: 4 s on 4 vCPUs (AMD EPYC).", "r²SCAN+rVV10 relaxation of a molecule in our DFT code, with the learned potential PET-MAD choosing the steps, 3 runs (3 to 10 atoms): 12 to 64 s each on 8 vCPUs (AMD EPYC, Intel Xeon).", "r²SCAN+rVV10 single point of a molecule in our DFT code, with a search for lower electronic states, 3 runs (3 to 10 atoms): 15 to 27 s each on 8 vCPUs (AMD EPYC, AMD EPYC 9755).", "r²SCAN+rVV10 search for saddles and their ends in our DFT code, with the learned potential PET-MAD choosing the steps (157 atoms): 3,474 s on 16 vCPUs (Intel Xeon).", "rev-vdW-DF2 single point of a molecule in our DFT code, with a search for lower electronic states, 2 runs (3 to 10 atoms): 11 to 17 s each on 8 vCPUs (AMD EPYC).", "RPBE single point of a molecule in our DFT code, with a search for lower electronic states, 2 runs (3 to 10 atoms): 6 to 11 s each on 8 vCPUs (AMD EPYC).", "HSE06-D3(BJ) single point of a molecule in our DFT code, with a search for lower electronic states, 2 runs (3 to 10 atoms): 12 to 21 s each on 8 vCPUs (AMD EPYC).", "ωB97M-V single point of a molecule in our DFT code, with a search for lower electronic states, 2 runs (3 to 10 atoms): 34 to 52 s each on 8 vCPUs (AMD EPYC).", "rev-vdW-DF2 single point in our DFT code, with a search for lower electronic states (154 atoms): 163 s on 16 vCPUs (AMD EPYC).", "RPBE single point in our DFT code, with a search for lower electronic states (154 atoms): 106 s on 16 vCPUs (AMD EPYC 9755).", "HSE06-D3(BJ) single point in our DFT code, with a search for lower electronic states (154 atoms): 23 s on one H100.", "ωB97M-V single point in our DFT code, with a search for lower electronic states (154 atoms): 52 s on one H100.", "rev-vdW-DF2 single points on 4 structures in our DFT code, with a search for lower electronic states (157 atoms): 383 s on 16 vCPUs (Intel Xeon).", "RPBE single points on 4 structures in our DFT code, with a search for lower electronic states (157 atoms): 356 s on 16 vCPUs (Intel Xeon).", "HSE06-D3(BJ) single points on 4 structures in our DFT code, with a search for lower electronic states (157 atoms): 98 s on one H100.", "ωB97M-V single points on 4 structures in our DFT code, with a search for lower electronic states (157 atoms): 204 s on one H100.", "r²SCAN+rVV10 force constants by finite differences in our DFT code, 5 runs (147 to 157 atoms): 348 to 2,438 s each on 16 vCPUs (AMD EPYC, Intel Xeon).", "r²SCAN+rVV10 force constants by finite differences in our DFT code, 2 runs (3 to 10 atoms): 35 to 159 s each on 8 vCPUs (AMD EPYC)."]}